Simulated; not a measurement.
{"formula": "BaCrCl4", "space_group": "C2/m", "property": "band gap", "method": {"name": "HSE06, without phonons or spin–orbit coupling", "program": "dft", "known_error": "In our tests on 44 magnetic insulators of 3d metals, HSE06 missed the measured gap, mostly an edge of absorption, by 0.7 eV on average, and was usually too wide."}, "notes": ["Whether the gap is direct is judged in the zone of the magnetic cell, which is twice as large as the crystal's primitive cell and folds its bands.", "Excitations within a partly filled d shell can absorb light far below this gap.", "The remaining notes are on the crystal's structure and ground state.", "r²SCAN+U+rVV10 can choose the wrong magnetic order, or give one to a crystal that really has none."], "values": {"band_gap_eV": 4.34, "gap_type": "direct", "least_direct_gap_eV": 4.34, "sizes_of_the_largest_moments_within_atomic_spheres_μB": {"Cr": 3.44}}, "structure": {"cell": {"a": 7.501, "b": 7.003, "c": 6.826, "beta": 106.29}, "sites": [["Ba", "2a", 0, 0, 0], ["Cr", "2d", 0, 0.5, 0.5], ["Cl", "8j", 0.1691, 0.2615, 0.7237]], "relaxed_in": "r²SCAN+U+rVV10 (U = 1 eV on Cr)", "starting_structure": "a calculated one from the Alexandria database"}, "ground_state": {"method": "r²SCAN+U+rVV10", "program": "dft", "energy_above_hull_meV_per_atom": 57, "band_gap_eV": 2.71, "magnetic_order": "antiferromagnetic"}, "run_times": {"this_property": ["HSE06 single point with band energies (12 atoms, 3×3×3 k-mesh, bands at 6 k-points, spin-polarised): 39 s on 16 vCPUs (Intel Xeon)."]}}